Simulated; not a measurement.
{"formula": "LaMgIrGe2", "space_group": "I-4m2", "property": "Mössbauer parameters", "of": {"nucleus": "193Ir"}, "method": {"name": "r²SCAN", "program": "dft", "known_error": "These runs use's own PAW data, which differ from the ground state's."}, "notes": ["Spin–orbit coupling is left out, which can move the gradients at and beside Ir. In our tests it moved some heavy elements' by next to nothing, and Bi's in Bi₂Se₃ by over half."], "values": {"sites": {"Ir": {"isomer_shift_mm_per_s": -0.45, "quadrupole_splitting_mm_per_s": -0.33, "Vzz_1e21_V_per_m2": -2.15, "asymmetry": 0, "Vzz_axis": "along c"}}}, "structure": {"cell": {"a": 4.202, "c": 11.14}, "sites": [["La", "2a", 0, 0, 0], ["Mg", "2c", 0, 0.5, 0.25], ["Ir", "2d", 0, 0.5, 0.75], ["Ge", "4e", 0, 0, 0.3843]], "relaxed_in": "r²SCAN", "starting_structure": "a calculated one from the Alexandria database"}, "ground_state": {"method": "r²SCAN", "program": "dft", "energy_above_hull_meV_per_atom": 50, "magnetic_order": "none"}, "notes_on_the_results": {"notes": ["The parameters are for atoms at rest. Velocities are for the γ ray of 73 keV. The splitting has the sign of eQVzz, for the ground level's tabulated quadrupole moment Q of +751 mb (Stone, IAEA, INDC(NDS)-0833, 2021).", "By Löwdin's projections in the DFT code, Ir's d orbitals hold 8.23 electrons, and dxy + dx²−y² − (dxz + dyz)/2 − dz² is +0.17, with z along the axis of Vzz. These counts move charge from anions to cations, so they compare only between sites with like neighbours, and to about 0.03 electron. A positive imbalance makes Vzz more positive, but uneven p orbitals, which aren't counted, often outweigh it.", "The isomer shift is against Ir metal, from the density at the nucleus by a straight line that is fitted to the measured shifts of 7 sites. So few sites make the known error itself unsure, and five of them are complex ions, which we calculated in salts of our own choice."]}, "run_times": {"this_property": ["r²SCAN single point with electric field gradients (5 atoms, 4,000 k-points): 63 s on 4 vCPUs (Intel Xeon).", "r²SCAN single point with electric field gradients on a coarser k-mesh as a check (5 atoms, 1,944 k-points): 29 s on 4 vCPUs (Intel Xeon).", "r²SCAN single point (5 atoms, 864 k-points): 16 s on 4 vCPUs (AMD EPYC).", "Together these used 7.2 vCPU-minutes."]}}